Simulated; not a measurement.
{"formula": "CaZrS3", "space_group": "Pnma", "property": "band gap under pressure", "method": {"name": "r²SCAN, from cells of slightly less and more volume with the shape and atoms relaxed, at 0 K", "program": "dft", "known_error": "In our tests of r²SCAN on nine mostly stiff crystals without moments, the gap's dE/d ln V was on average 1.0 eV from the measured one and its dE/dP 7 meV per GPa, though a soft crystal's error per GPa can be many times that."}, "notes": ["The remaining notes are on the crystal's structure and ground state.", "The gap in r²SCAN is typically 20 to 30% too narrow, by our tests."], "caution": "Some of these results are doubtful; see the notes after them.", "structure": {"cell": {"a": 7.056, "b": 9.623, "c": 6.556}, "sites": [["Ca", "4c", 0.0921, 0.25, 0.4671], ["Zr", "4a", 0, 0, 0], ["S", "4c", 0.4648, 0.25, 0.6253], ["S", "8d", 0.1904, 0.5635, 0.683]], "relaxed_in": "r²SCAN", "starting_structure": "a calculated one from the Materials Project"}, "values": {"gap_slope_with_pressure_meV_per_GPa": -7.5, "gap_slope_with_log_volume_eV": 0.55, "least_direct_gap_slope_with_log_volume_eV": 0.55, "hydrostatic_bulk_modulus_GPa": 73.5}, "ground_state": {"method": "r²SCAN", "program": "dft", "energy_above_hull_meV_per_atom": 29, "band_gap_eV": 1.55, "magnetic_order": "none"}, "notes_on_the_results": {"notes": ["With 2% less and more volume (steps of 0.02 in ln V), and the shape and atoms relaxed, the pressure changes by +1.52 and −1.42 GPa, which is a bulk modulus of 73.5 GPa. Each 1% of volume changes a by 0.21%, b by 0.33% and c by 0.46%.", "The r²SCAN gap changes by −12 meV when squeezed and by +10 meV when stretched, so dE/d ln V is 0.55 eV and dE/dP is −7.5 meV per GPa.", "The gap stays direct, so the least direct gap has nearly the same slope.", "A slope of under 1 eV in the volume is within the method's error, so even its sign is unsure."]}, "run_times": {"this_property": ["r²SCAN relaxation in a fixed cell, 6 runs (20 atoms, 96 k-points): from 14 s (2 steps) to 21 s (4 steps) on 16 vCPUs (AMD EPYC), summing to 1.7 min.", "r²SCAN single point with band energies, 3 runs (20 atoms, 24 k-points, bands at 52 k-points): 12 to 13 s each on 16 vCPUs (AMD EPYC), summing to 38 s.", "Together these used 37 vCPU-minutes."]}}